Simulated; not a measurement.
{"formula": "TlIBr", "space_group": "I4/mmm", "property": "electric field gradients and quadrupole couplings", "method": {"name": "r²SCAN+rVV10", "program": "dft", "known_error": "In our tests on 74 crystals, 83 quadrupole couplings of various elements lay typically 10% from the measured ones, and within 25% four times in five, though small ones can be far off."}, "notes": ["The gradients are for atoms at rest. Vzz is the tensor's principal value of largest size. A coupling is the size of eQVzz/h, for the isotope's tabulated quadrupole moment Q (Stone, IAEA, INDC(NDS)-0833, 2021).", "Spin–orbit coupling is left out, which can move the gradients at and beside Tl and I. In our tests it moved some heavy elements' by next to nothing, and Bi's in Bi₂Se₃ by over half.", "We haven't compared a gradient at Tl with measurement, so the known error doesn't cover it.", "The remaining notes are on the crystal's structure and ground state.", "The gap of a halide in r²SCAN+rVV10 is typically 25 to 35% too narrow, by our tests.", "With spin–orbit coupling a gap in r²SCAN+rVV10 is usually too narrow, so it needn't be nearer the real one than the gap without."], "values": {"sites": {"Tl": {"Vzz_1e21_V_per_m2": 1.09, "asymmetry": 0.0}, "I": {"Vzz_1e21_V_per_m2": 121, "asymmetry": 0.0, "isotope": "127I", "quadrupole_coupling_size_MHz": 2015, "highest_NQR_line_MHz": 605}, "Br": {"Vzz_1e21_V_per_m2": 10.9, "asymmetry": 0.0, "Vzz_axis": "along c (along its bonds to I and Tl)", "isotope": "79Br", "quadrupole_coupling_size_MHz": 81.2, "highest_NQR_line_MHz": 40.6}}}, "structure": {"cell": {"a": 4.482, "c": 22.826}, "sites": [["Tl", "4e", 0, 0, 0.1593], ["I", "4e", 0, 0, 0.4392], ["Br", "4e", 0, 0, 0.3014]], "relaxed_in": "r²SCAN+rVV10", "starting_structure": "a calculated one, made by putting other elements into a structure from the Materials Project or the Crystallography Open Database and relaxing it with the learned potential PET-OMat"}, "ground_state": {"method": "r²SCAN+rVV10", "program": "dft", "energy_above_hull_meV_per_atom": 13, "magnetic_order": "none"}, "notes_on_the_results": {"notes": ["By Löwdin's projections, Br's p orbital along the axis of Vzz holds 1.73 electrons, and the two across it 1.80 each on average. These counts move charge from anions to cations, so they compare only between sites with like neighbours, and to about 0.03 electron. In our tests an imbalance of under 0.2 electron followed the gradient poorly."]}, "run_times": {"this_property": ["r²SCAN+rVV10 single point with electric field gradients (6 atoms, 243 k-points): 12 s on 4 vCPUs (Intel Xeon).", "r²SCAN+rVV10 single point (6 atoms, 243 k-points): 15 s on 4 vCPUs (Intel Xeon).", "Together these used 1.8 vCPU-minutes."]}}